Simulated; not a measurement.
{"formula": "Cu7Ag", "space_group": "Fm-3m", "property": "barrier to an atom's migration", "of": {"atom": "Cu", "mechanism": "interstitial", "path": "the easiest"}, "method": {"name": "r²SCAN in a supercell, on paths from nudged elastic bands in the learned potential PET-MAD", "program": "The DFT code, with UPET 0.3.1 and ASE 3.30 for the paths", "known_error": "For self-interstitials in our tests, plain r²SCAN was within 0.06 eV of the measured barrier in four pure metals, and 0.8 eV above it in platinum."}, "notes": ["The barrier is the least energy, above the lowest form of one isolated interstitial, at which the hops that were found join into an endless path. The energy to make the interstitial, its binding to other defects, and zero-point motion are left out.", "The supercell has 64 atoms and repeats every 10.3 Å, with the crystal's lattice held. The interstitial is neutral, since the crystal is a metal.", "The potential's own values, the hops' lengths, the neighbours at the saddle and the size corrections come from structures that the learned potential PET-MAD relaxed and DFT didn't. The potential was trained on r²SCAN.", "Each energy has its own size correction, for the strain between the defect and its periodic copies, which the potential finds in a cell of 256 atoms.", "An element's sites are numbered in the order in which the structure lists them.", "Fixed settings of the search for hops, unless a run says otherwise: BFGS relaxes the defect's forms to 0.015 eV/Å or for 150 steps, whichever comes first. A band starts with 5 to 9 images between its ends, and has springs of 1 eV/Å² and the improved tangent. FIRE moves it to 0.3 eV/Å or for 25 steps, and then, with its top image climbing and looser limits for the others, to 0.04 eV/Å or for 80 steps. A band that passes a resting place is split there. A top image that hasn't settled is then moved on its own, by BFGS. A hop is given up if its ends relax to other places, if over 0.12 eV/Å is left on its top image, or if an atom jumps over 2.2 Å between images. In a larger cell BFGS relaxes each form and saddle to 0.01 eV/Å or for 110 steps, with a saddle kept from moving along its band. Any band still running 120 minutes into the search is stopped, and so is any relaxation at 180 minutes.", "Fixed settings of DFT's correction of a hop: it takes up to 10 quasi-Newton steps, which start from the potential's force constants and move no atom over 0.2 Å. They end once the next is predicted to change the energy by under 0.02 eV, or 0.06 after the last that is allowed, and that change is added. A saddle whose first forces reach 0.15 eV/Å (rms) is also tested by a step off it, if any step is left."], "caution": "Some of these results are doubtful; see the notes after them.", "values": {"barrier_eV": 0.11, "path_crosses_the_crystal": "in all three directions", "hops_calculated_in_DFT": [{"between": "form A and form B", "length_Å": 1.06, "direction": "along ⟨100⟩", "saddle_above_the_lowest_form_eV": 0.11}], "energy_above_the_lowest_form_eV": {"form A": 0.0, "form B": 0.07}, "neighbours_of_the_atom_that_moves_farthest": {"at_the_limiting_saddle": "5 Cu at 2.21 to 2.35 Å and 2 Ag at 2.59 Å", "nearest_other_atom_there": "Cu at 2.60 Å"}, "size_correction_in_the_barrier_eV": 0.02, "by_the_learned_potential_alone": {"barrier_eV": 0.05, "energies_along_the_limiting_hop_without_size_correction_eV": [0.0, 0.01, 0.02, 0.03, 0.03, 0.03, 0.03], "limiting_hop_bows_by_Å": 0.0}}, "structure": {"cell": {"a": 7.315}, "sites": [["Cu", "4a", 0, 0, 0], ["Cu", "24d", 0, 0.25, 0.25], ["Ag", "4b", 0.5, 0.5, 0.5]], "relaxed_in": "r²SCAN", "starting_structure": "an ordered model of a disordered alloy, made by putting other elements into a structure from the Materials Project or the Crystallography Open Database and relaxing it with the learned potential PET-OMat"}, "ground_state": {"method": "r²SCAN", "program": "dft", "energy_above_hull_meV_per_atom": 71, "magnetic_order": "none"}, "notes_on_the_results": {"notes": ["As the potential relaxes it, without DFT, the interstitial can rest in several forms. Form A is a pair of Cu atoms 2.16 Å apart, in place of one on a site of Cu2. Form B, which is as low, is at (0.25, 0.25, 0.25), with 6 Cu at 2.24 Å and 4 Ag at 3.05 to 3.18 Å. Form C, which is 0.25 eV higher, is a pair of Cu atoms 2.10 Å apart, in place of one on a site of Cu1.", "For the lowest interstitial, the limiting saddle and the other form, DFT's energy is that of a structure which the potential relaxed and DFT didn't, since DFT's forces on it were already small.", "On the potential's interstitial and saddle, r²SCAN found forces of 0.03 eV/Å (rms), so small that the energy to be gained by relaxing was only estimated.", "In the supercell the potential has 0.03 eV for the saddle that limits its own easiest path, and on the same structures, with no atom moved, a second potential, PET-OMat, has 0.08 eV.", "The search follows a limited number of forms and hops, and can miss a lower path. Of 2 candidate hops, 1 was followed to a saddle.", "The remaining notes are on the crystal's structure and ground state.", "Another structure of this formula, one from OQMD in space group Pmmm, lies 20 meV per atom below the crystal."]}, "run_times": {"this_property": ["The learned potential PET-MAD, relaxations and nudged elastic bands for an interstitial's hops (65 atoms, at least 1 path, minima and saddles relaxed again with 257 atoms): 4.1 min on 16 vCPUs (AMD EPYC).", "The learned potential PET-MAD, finite-difference Hessian to precondition DFT's steps, 3 runs (65 atoms): 51 to 55 s each on 4 vCPUs (Intel Xeon), summing to 2.7 min.", "r²SCAN single point, 3 runs (65 atoms, 4×4×4 k-mesh): 79 s to 3.3 min each on 16 vCPUs (AMD EPYC), summing to 6.8 min.", "Together these used 3.1 vCPU-hours."]}}